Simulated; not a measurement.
{"formula": "BaInAs", "space_group": "Pnma", "property": "orbital make-up of the electronic states", "method": {"name": "r²SCAN+rVV10, with Löwdin's projections of the states", "program": "our DFT code", "known_error": "In our tests on 61 crystals, our DFT code and VASP agreed within 0.05 eV on a centre and 1 point on a share nine times in ten, but another choice of orbitals often changes a share by 10 to 60% of itself, and typically moves a centre by 0.1 eV, or by 0.3 for an early metal's d and 0.7 for a metal's p."}, "notes": ["Our DFT code projects the states on free atoms' orbitals, made orthogonal by Löwdin's method, and our own script averages over energy, so counts and shares are approximate.", "A shell's centre is the mean energy of the middle 80% of its filled states, over all its element's atoms, and its marks are the means around their 10% and 90% points. Its count includes its share of the bonds, so a formally empty shell has one too.", "Energies are from the Fermi level, and states are counted down to −17 eV. A shell may have gaps between its marks, so its centre is a mean and needn't be a level. Weight in a distant band can pull a mark far out, and the centre too.", "Densities of states are of both spins, and are converged to about 5%, except beside narrow peaks and in dips. Those at the Fermi level are averaged over about 0.1 eV, so beside a steep edge they take in its tail.", "The rest of the states lies in shells that aren't named, such as most elements' outer s, or in no orbital, as between the atoms. Most metals' empty p shells aren't projected on, so their neighbours' counts and shares take in part of that weight.", "The empty d shell of Ba is projected on for the shares, and not for the counts.", "The d shell of Ba is wide enough to take in part of the neighbours' states, so its weight at the Fermi level can be too high.", "These states are calculated without spin–orbit coupling, which would split Ba 5p and In 5p."], "structure": {"cell": {"a": 7.855, "b": 5.062, "c": 9.541}, "sites": [["Ba", "4c", 0.1338, 0.25, 0.1631], ["In", "4c", 0.4924, 0.25, 0.9243], ["As", "4c", 0.1558, 0.25, 0.8237]], "relaxed_in": "r²SCAN+rVV10", "starting_structure": "a calculated one from the Open Quantum Materials Database"}, "values": {"filled_shells": {"Ba 5p": {"electrons_per_atom": 6.0, "centre_eV": -14.16, "lower_mark_eV": -14.4, "upper_mark_eV": -13.4}, "In 5s": {"electrons_per_atom": 1.2, "centre_eV": -6.33, "lower_mark_eV": -9.7, "upper_mark_eV": -3.1}, "In 5p": {"electrons_per_atom": 2.1, "centre_eV": null, "lower_mark_eV": null, "upper_mark_eV": -1.4}, "As 4s": {"electrons_per_atom": 1.7, "centre_eV": -10.73, "lower_mark_eV": -12.2, "upper_mark_eV": -8.2}, "As 4p": {"electrons_per_atom": 4.4, "centre_eV": -2.49, "lower_mark_eV": -5.1, "upper_mark_eV": -1.5}}, "states_at_the_fermi_level_per_eV_per_atom": 0.078, "mean_states_per_eV_per_atom_in_ranges_from_the_fermi_level": {"−1.5 to 0 eV": 0.18, "−0.3 to 0 eV": 0.073, "0 to 0.3 eV": 0.14, "0 to 1.5 eV": 0.49}, "shares_at_the_fermi_level_percent": {"In 5p": 33, "Ba 5d": 27, "As 4p": 19, "In 5s": 10, "As 4s": 4, "the rest": 7}, "states_at_the_fermi_level_per_eV_per_atom_of_its_element": {"Ba 5d": 0.063, "In 5s": 0.024, "In 5p": 0.077, "As 4s": 0.01, "As 4p": 0.043}}, "ground_state": {"method": "r²SCAN+rVV10", "program": "our DFT code", "energy_above_hull_meV_per_atom": 0, "magnetic_order": "none"}, "notes_on_the_results": {"notes": ["Part of In 5p lies far down, among the s bands, which pull its lower mark down to −10.8 eV, and can pull its centre too, which comes out at −3.86 eV, so neither is given as a value.", "Within 1.5 eV of the Fermi level the density of states, per eV and atom and averaged over about 0.1 eV, is highest (0.72) at +0.65 eV. Within 1.5 eV of the Fermi level it is lowest (0.060) at −0.05 eV."]}, "run_times": {"this_property": ["Our DFT code, r²SCAN+rVV10 single point with density of states, 2 runs (12 atoms, 140 k-points, 819-point k-mesh for the density of states): 40 to 44 s each on 16 vCPUs (AMD EPYC).", "Of these, the runs added for the analysis of the shells (methods run: r²SCAN+rVV10) used 12 vCPU-minutes.", "Of these, the runs added for the analysis of the Fermi level (methods run: r²SCAN+rVV10) used 11 vCPU-minutes.", "A calculation may also rest on runs that weren't added for it."]}}